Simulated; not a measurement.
{"formula": "Cu3Zn(OH)6Cl2", "space_group": "P-3m1", "property": "effective masses", "method": {"name": "r²SCAN+rVV10 without spin–orbit coupling or phonons, as the bare bands' conductivity masses, averaged over each edge's carriers at 300 K", "program": "The DFT code and BoltzTraP2 26.3.1", "known_error": "We have no test on magnets or on bands as narrow as its electrons', whose masses depend strongly on the functional, and whose real carriers often hop as small polarons."}, "notes": ["A carrier's mass is the harmonic mean over directions.", "The distance to the next band is the least at one k-point, among the states within 0.1 eV of the edge.", "A density-of-states mass is that of one band with both spins which would hold as many carriers.", "The moments are held in their order, which a real crystal may have lost at 300 K. Another order, even of nearly the same energy, can halve or double a heavy mass.", "Values are capped at 50 mₑ. A heavier mass is only rough, and the interpolation's noise can make it far too light.", "The remaining notes are on the crystal's structure and ground state.", "Without a U, the gap in r²SCAN+rVV10 of a compound with moments on an open d shell can be several times too narrow.", "r²SCAN+rVV10 can choose the wrong magnetic order, or give one to a crystal that really has none."], "caution": "Some of these results are doubtful; see the notes after them.", "structure": {"cell": {"a": 6.235, "c": 5.693}, "sites": [["Cu", "3e", 0.5, 0, 0], ["Zn", "1a", 0, 0, 0], ["O", "6i", 0.1769, 0.8231, 0.1566], ["H", "6i", 0.1979, 0.8021, 0.3232], ["Cl", "2d", "1/3", "2/3", 0.6292]], "relaxed_in": "r²SCAN+rVV10", "starting_structure": "a calculated one from the Open Quantum Materials Database"}, "values": {"electron_mass_mₑ": 4.4, "electron_masses_by_direction_mₑ": {"in the ab plane": 3.1, "along c": 45}, "electron_density_of_states_mass_mₑ": 6.2, "effective_density_of_conduction_states_at_300_K_per_cm3": 3.8e+20, "conduction_bottom_at": "M", "distance_to_the_next_conduction_band_of_its_spin_eV": 0.21, "distance_to_the_conduction_bottom_of_the_other_spin_eV": 2.01, "hole_mass_mₑ": 2.5, "hole_masses_by_direction_mₑ": {"in the ab plane": 1.7, "along c": "over 50"}, "hole_density_of_states_mass_mₑ": 2.7, "effective_density_of_valence_states_at_300_K_per_cm3": 1.1e+20, "valence_top_at": "Γ", "distance_to_the_next_valence_band_of_its_spin_eV": 0.28, "distance_to_the_valence_top_of_the_other_spin_eV": 0.19}, "ground_state": {"method": "r²SCAN+rVV10", "program": "dft", "energy_above_hull_meV_per_atom": 6, "magnetic_order": "ferromagnetic", "kind_of_order_is_decided_in_this_method": false}, "notes_on_the_results": {"notes": ["Holes, whose edge lies at Γ: 1.68 mₑ in the ab plane and 180 along c, with a harmonic mean of 2.51. Their density-of-states mass, that of one band with both spins which would hold as many carriers as all their valleys do, is 2.75 mₑ. At the edge's own wavevector, the next band of its spin lies 0.34 eV lower. Among the states within 0.1 eV of the edge, that vertical distance falls to about 0.28 eV. The other spin's edge lies about 0.19 eV lower.", "The gap of these bands, 1.27 eV, is well under HSE06's, 3.81, but HSE06 can overstate the gaps of such compounds, so either may be the nearer.", "The remaining notes are on the crystal's structure and ground state.", "The crystal lies 6 meV per atom above another structure of this formula, a measured one (COD 9013943) in space group R-3m.", "The magnetic order is undecided, since the lowest states are too close to rank with confidence."]}, "run_times": {"this_property": ["r²SCAN+rVV10 single point with band energies, 4 runs (18 atoms, 288 k-points, spin-polarised): from 18 s (bands at 51 k-points) to 28 s (bands at 320 k-points) on 16 vCPUs (AMD EPYC), summing to 91 s.", "BoltzTraP2, band interpolation and Boltzmann transport (18 atoms, 9 bands, 256 irreducible k-points): 6 s on 4 vCPUs (AMD EPYC).", "Together these used 25 vCPU-minutes."]}}